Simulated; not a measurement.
{"property": "migration barrier of a dopant or an impurity", "host": "SrTiO3", "host_structure": "tetragonal", "guest": "Ta", "defect": "interstitial Ta", "charge": 5, "unpaired_electrons": 0, "choice_of_charge": "A rough first look in r²SCAN tried the charges +5, +4, +3 and +2, and set aside +2, for which it had no lowest form that held its carriers. This one was taken as the lowest of the rest over part of the gap. It needn't be the stable one at a given Fermi level.", "definition": "The highest point of the lowest path that was found on which the guest can travel without end in at least one direction, counted from the defect's lowest form (a form is a relaxed local minimum), at a fixed charge and spin. As for diffusion in equilibrium, the path needn't pass through that form, though a guest that starts there has to get out of it first. The guest may take a host atom's site while that atom stays beside it (within 3.3 Å for the lowest form, unless the path has a lower one, and about 4.7 Å on the way, or 0.3 Å more in the larger cell). It leaves out the energy to form the defect, and any trapping at others.", "method": "Plane-wave PAW DFT in our DFT code, on the host's r²SCAN lattice, with the supercell fixed and all atoms free. Forms were relaxed from many starts and joined by climbing-image elastic bands, in r²SCAN at 420 eV, in 80 sites with one mean-value k-point. The search then went on from its low forms and hops in 270 sites with one mean-value k-point. In all it took 200 relaxations and 192 bands in r²SCAN. r²SCAN's barrier is from single points on the deciding structures, at 520 eV with 2×2×2 k-points. HSE06's adds to each of those the change from r²SCAN to HSE06 in the 80-site cell, where both relaxed the forms and the bands. HSE06 had no search of its own. The barrier has no spin polarisation. Single points at 420 eV, with the searches' k-points, then tested the lowest form and the highest saddle against r²SCAN's triplet and, if that lay under 2.5 eV above, against a start with opposite spins. Warnings about magnetism can come from those. A charged cell has a uniform background, and no correction, which would nearly cancel in a barrier. There is no zero-point, thermal, spin–orbit or added dispersion term.", "known_errors": "Against measured barriers of interstitials, r²SCAN missed 13 in covalent semiconductors, mostly silicon, by 0.11 eV on average (at worst 0.75 too low); 5 of H, Li and He in TiO₂, SnO₂ and In₂O₃ by 0.42 eV on average (at worst 1.15 too low); and 10 loosely measured ones, most in nitrides, by 0.43 eV on average (at worst 1.15 too low). HSE06 did about as well. None was of a halogen or in HfO₂, ZrO₂ or Al₂O₃, and a measured barrier can include trapping or be along a harder direction. The search can miss a lower form or path. A second one, with other random starts and twice the effort, moved 3 of 97 barriers by over 0.1 eV. VASP, on the same structures, came within 0.02 eV of 18 r²SCAN barriers of closed-shell defects in hosts with a gap, on average, and 0.11 at worst.", "migration_barrier_eV": {"r2SCAN": 3.54, "HSE06": 3.51}, "r2SCAN_barrier_is_for_travel": "in all three dimensions, to within about 0.05 eV", "directions": {"about": "These are r²SCAN's as relaxed, and those by extent count from form A. Directions and planes are in the conventional cell, and stand for their equivalents, which together may span more dimensions than one path does. All but the lowest had a lighter search, and so are upper bounds.", "r2SCAN_barriers_by_extent_of_travel_eV": {"along [0 0 1]": 3.54, "in all three dimensions": 3.55}, "if_it_never_rests_on_a_host_site": {"r2SCAN_barrier_eV": 2.13, "from_a_form_whose_r2SCAN_energy_is_eV": 1.41, "which_is": "Ta between the sites. Nearest to the guest are 6 O at 1.83 to 2.03 Å."}}, "path": {"about": "Structures and energies here are r²SCAN's as relaxed, before the final single points, and energies count from form A. A letter stands for all of a form's copies by symmetry, and a hop may be taken either way. Up to five of the lowest forms are listed, with those on the path. Other atoms than those named may lie well off their sites.", "forms": {"A": {"r2SCAN_energy_eV": 0.0, "is": "Ta on a site of Ti, with a displaced Ti atom 3.2 Å from it. Nearest to the guest are 6 O at 1.91 to 2.04 Å."}, "B": {"r2SCAN_energy_eV": 0.0, "is": "Ta on a site of Ti, with a displaced Ti atom 3.2 Å from it. Nearest to the guest are 6 O at 1.91 to 2.04 Å."}, "C": {"r2SCAN_energy_eV": 0.01, "is": "Ta on a site of Ti, with a displaced Ti atom 3.3 Å from it. Nearest to the guest are 6 O at 1.91 to 2.05 Å."}, "D": {"r2SCAN_energy_eV": 0.03, "is": "Ta on a site of Ti, with a displaced Ti atom 3.3 Å from it. Nearest to the guest are 6 O at 1.91 to 2.05 Å."}, "E": {"r2SCAN_energy_eV": 0.03, "is": "Ta on a site of Ti, with a displaced Ti atom 3.3 Å from it. Nearest to the guest are 6 O at 1.91 to 2.05 Å."}, "F": {"r2SCAN_energy_eV": 1.41, "is": "Ta between the sites. Nearest to the guest are 6 O at 1.83 to 2.03 Å."}, "G": {"r2SCAN_energy_eV": 1.42, "is": "Ta between the sites. Nearest to the guest are 6 O at 1.83 to 2.03 Å."}, "H": {"r2SCAN_energy_eV": 1.45, "is": "Ta between the sites. Nearest to the guest are 6 O at 1.83 to 2.04 Å."}, "I": {"r2SCAN_energy_eV": 1.46, "is": "Ta between the sites. Nearest to the guest are 6 O at 1.83 to 2.03 Å."}, "J": {"r2SCAN_energy_eV": 1.48, "is": "Ta between the sites. Nearest to the guest are 6 O at 1.83 to 2.03 Å."}, "K": {"r2SCAN_energy_eV": 2.24, "is": "Ta between the sites. Nearest to the guest are 5 O at 1.78 to 1.97 Å."}}, "hops": [{"hop": 1, "between": ["H", "F"], "largest_moves": "Ta by 1.4 Å and O by 1.2 Å", "r2SCAN_energies_along_it_eV": [1.45, 1.64, 2.28, 2.28, 2.26, 1.57, 1.41]}, {"hop": 2, "between": ["H", "J"], "largest_moves": "Ta by 0.8 Å, O by 0.8 Å, O by 0.8 Å, O by 0.7 Å and O by 0.7 Å", "r2SCAN_energies_along_it_eV": [1.45, 1.61, 1.84, 1.6, 1.48]}, {"hop": 3, "between": ["I", "J"], "largest_moves": "O by 0.8 Å, Ta by 0.8 Å, O by 0.8 Å, O by 0.7 Å and O by 0.7 Å", "r2SCAN_energies_along_it_eV": [1.45, 1.61, 1.84, 1.62, 1.47]}, {"hop": 4, "between": ["K", "I"], "largest_moves": "Ta by 0.9 Å, Sr by 0.8 Å and O by 0.8 Å", "r2SCAN_energies_along_it_eV": [2.24, 2.27, 2.28, 1.66, 1.46]}, {"hop": 5, "between": ["K", "G"], "largest_moves": "O by 0.8 Å and Ta by 0.6 Å", "r2SCAN_energies_along_it_eV": [2.24, 2.25, 1.92, 1.47, 1.41]}, {"hop": 6, "between": ["G", "G"], "largest_moves": "Ta by 1.3 Å", "r2SCAN_energies_along_it_eV": [1.42, 1.49, 2.24, 3.41, 3.54, 3.27, 2.21, 1.5, 1.42], "is_the_highest": true}, {"hop": 7, "between": ["G", "F"], "largest_moves": "O by 0.8 Å, O by 0.8 Å, Ta by 0.8 Å, O by 0.7 Å and O by 0.7 Å", "r2SCAN_energies_along_it_eV": [1.41, 1.47, 1.68, 1.75, 1.55, 1.41]}], "a_sequence_of_hops_that_repeats": [1, 2, 3, 4, 5, 6, 7], "at_the_highest_saddle": "Nearest to the guest are 6 O at 1.91 to 2.09 Å.", "r2SCAN_top_of_the_lowest_path_found_that_passes_through_A_as_relaxed_eV": 4.02}, "r2SCAN_as_relaxed_by_sites_in_the_supercell_eV": {"80": 3.71, "270": 3.54, "80, for the larger cell's form and saddle": 3.76}, "structures": {"about": "The cells are the host's r²SCAN ones. The atoms are those within 4.5 Å of the guest, in Å from it, as r²SCAN relaxed them. The saddle needn't lie beside the lowest form.", "space_group": "I4/mcm (140)", "conventional_cell_ang": [[5.518, 0.0, 0.0], [0.0, 5.518, 0.0], [0.0, 0.0, 7.827]], "supercell_ang": [[-16.554, 0.0, 0.0], [0.0, 16.554, 0.0], [8.277, -8.277, -11.741]], "lowest_form": ["Ta 0.00 0.00 0.00", "O 1.32 -1.38 -0.13", "O 1.20 1.49 0.08", "O -0.02 -0.16 1.97", "O -0.03 0.26 -1.99", "O -1.73 1.04 0.28", "O -1.50 -1.34 -0.37", "Ti -3.20 -0.39 0.40", "Sr 0.07 -2.78 2.03", "Sr 2.82 0.00 -1.99", "Sr 0.05 -2.80 -2.04", "Sr 2.84 0.00 2.01", "Sr 0.08 2.86 -2.01", "Sr 0.05 2.83 2.07", "Sr -2.65 0.11 -2.38", "Sr -2.55 0.18 2.78", "O -2.89 -2.04 1.56", "Ti -2.75 2.79 0.05", "Ti 2.82 -2.81 0.03", "Ti 2.81 2.82 0.04", "Ti 0.08 0.04 -3.99", "Ti -2.69 -3.00 -0.15", "Ti 0.17 0.02 4.05", "O -1.29 3.96 0.05", "O -2.53 2.71 -2.02", "O 2.70 -2.66 1.92", "O 1.40 -1.35 -3.80", "O 4.06 1.34 0.04", "O 1.48 1.34 3.79", "O -4.09 1.25 -0.35", "O 2.75 2.64 -1.99", "O -1.34 -1.40 -3.89", "O 1.38 -4.13 -0.04", "O 4.13 -1.38 -0.04", "O -1.35 -4.14 0.23", "O -4.10 -1.35 -0.75", "O 2.77 2.87 1.92", "O -2.86 2.74 1.97", "O 2.82 -2.80 -1.97", "O 1.45 4.20 -0.12", "O 1.44 -1.37 4.01", "O -1.21 1.52 4.03"], "highest_saddle": ["Ta 0.00 0.00 0.00", "O -1.47 -0.88 -0.84", "O 0.88 1.47 0.84", "O 1.37 -1.37 0.00", "O -0.56 -1.41 1.41", "O 1.41 0.56 -1.41", "O -1.48 1.48 0.00", "Ti -0.40 -2.68 -0.15", "Ti 2.68 0.41 0.15", "Sr -0.61 0.65 2.69", "Sr -0.65 0.61 -2.69", "Ti -3.23 0.45 0.00", "Ti -0.45 3.23 0.00", "O 2.75 0.23 2.00", "O -0.23 -2.75 -2.00", "O -3.06 0.37 1.91", "O -0.37 3.06 -1.92", "Sr 2.38 -2.37 2.02", "Sr 2.38 -2.37 -2.02", "O -3.27 0.65 -2.08", "O -0.64 3.27 2.08", "O 3.96 -0.81 -0.28", "O 0.81 -3.96 0.28", "O -1.91 -3.61 0.15", "O 3.61 1.91 -0.15", "O 0.96 -0.94 3.91", "O 0.94 -0.96 -3.92", "Sr -3.20 -2.28 2.02", "Sr 2.28 3.20 -2.02", "O -4.32 -1.05 -0.06", "O 1.05 4.32 0.06", "O 1.07 1.85 3.90", "O -1.85 -1.07 -3.90", "Sr -3.21 -2.34 -2.04", "Sr 2.34 3.21 2.03"]}, "warnings_in_any_run_including_those_set_aside": {"cutoff_below_recommended": "The cutoff of 420 eV is below the recommended 500 eV.", "changed_orbitals": "An atom's p, d or f electrons moved to other orbitals or atoms between two SCF runs.", "lost_moment": "An atom or the cell lost its initial magnetic moment.", "changed_spin": "The magnetic moment of an atom or the cell changed by 0.1 Bohr magnetons between two SCF runs.", "neb_electronic_states": "The barrier may be based on energies from two different electronic states.", "neb_end_point": "The last end point has a residual force of 0.107 eV/Å, so the barrier from this end point is underestimated.", "barrier_in_doubt": "The path is highest at an end point, so it has no barrier, to the accuracy of force_tolerance."}, "run_times": ["a first look at one charge, with several r²SCAN relaxations side by side, in our DFT code (81 atoms): 604 s on 16 vCPUs (AMD EPYC).", "a stretch of the search, which is many r²SCAN relaxations and elastic bands, in our DFT code, 9 runs (81 to 271 atoms): 682 to 6,839 s each on 16 vCPUs (AMD EPYC).", "r²SCAN single point, in our DFT code, 2 runs (81 atoms): 17 to 21 s each on 16 vCPUs (AMD EPYC).", "r²SCAN single point, at the higher cutoff and on the finer mesh, in our DFT code, 6 runs (271 atoms): 358 to 460 s each on 16 vCPUs (AMD EPYC).", "relaxations in r²SCAN and then in HSE06, in our DFT code, 3 runs (81 atoms): 86 to 87 s each on 16 vCPUs (AMD EPYC).", "elastic bands in r²SCAN and then in HSE06, with their ends' relaxations, in our DFT code, 3 runs (81 atoms): 599 to 611 s each on 16 vCPUs (AMD EPYC).", "HSE06 single point, in our DFT code (81 atoms): 58 s on 16 vCPUs (AMD EPYC).", "r²SCAN single points that test a closed shell against spin-polarised states, in our DFT code, 3 runs (81 to 271 atoms): 46 to 544 s each on 16 vCPUs (AMD EPYC)."]}